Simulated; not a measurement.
{"formula": "K3DySc2Te6", "space_group": "C2/m", "property": "relaxed structure and formation energy", "method": {"name": "r²SCAN+rVV10", "program": "our DFT code"}, "notes": ["A learned potential took the relaxation's first steps, and DFT finished it. No distortion of lower symmetry was looked for, except any that an order of spins or orbitals brings, so the crystal may be unstable against one.", "The values with spin–orbit coupling rest on a further run, with no atom moved. All the others leave it out. In our tests on six compounds, our DFT code and VASP differed by 0.01 eV per atom on average in the coupling's effect on the formation energy.", "The hull is built from a list of measured and predicted phases of these elements, in the same method. Most of those were relaxed by a learned potential and then loosely by DFT, which in a few left the potential's cell as it was.", "A label such as K1 counts that element's sites, in the structure's order.", "The formation energy is relative to bcc K, hcp Dy (taken without spin, though weak 5d moments would lower that metal by about 20 meV per atom in r²SCAN with 4f frozen), hcp Sc (ferromagnetic in r²SCAN+rVV10, unlike the real metal; the moments lower that metal by about 40 meV per Sc atom) and trigonal Te.", "Our list of phases has no other structure of this formula, so none was compared.", "Dy is calculated as trivalent, with its 4f electrons held in the core, so their moment and levels are left out. Its PAW file is pslibrary's, regenerated with an added f projector that was set by agreement with VASP.", "Holding 4f in the core leaves false steps in formation energy from one lanthanide to the next. The energy above the hull mostly cancels these steps. A frozen 4f shell overstates the lanthanides' contraction. In our r²SCAN tests against measured cells, insulators' volumes were typically 2% too large with Pr or Nd and 1 to 2% too small with Dy to Tm, against 0.5% too large with Y, La or Lu.", "The gap in r²SCAN+rVV10 is typically 20 to 30% too narrow, by our tests.", "With spin–orbit coupling a gap in r²SCAN+rVV10 is usually too narrow, so it needn't be nearer the real one than the gap without.", "Its values with spin–orbit coupling are our DFT code's without it, plus the changes that VASP finds in r²SCAN, since our DFT code can't add it with our PAW files that hold 4f electrons in the core."], "values": {"formation_energy_eV_per_atom": -1.537, "energy_above_hull_meV_per_atom": 5, "band_gap_eV": 1.22, "gap_is_direct": false, "least_direct_gap_eV": 1.79, "density_g_per_cm3": 4.77, "volume_Å3_per_atom": 32.9, "magnetic_order_without_4f_moments": "none", "formation_energy_with_spin_orbit_eV_per_atom": -1.525, "band_gap_with_spin_orbit_eV": 0.93, "least_direct_gap_with_spin_orbit_eV": 1.5, "dimensions_of_bonding": 3, "is_polar": false, "nearest_neighbours_Å": {"Sc–Te": 2.96, "Dy–Te": 3.06, "K–Te": 3.41}, "neighbours": {"K1": "6 Te (2 at 3.41 and 4 at 3.49 Å) [KTe₆ octahedron, angles 76 to 104°]", "K2": "6 Te (2 at 3.43, 2 at 3.47 and 2 at 3.49 Å) [KTe₆ octahedron, angles 76 to 105°]", "Dy": "6 Te (2 at 3.06 and 4 at 3.07 Å) [DyTe₆ octahedron, angles 86 to 94°]", "Sc": "6 Te (2 at 2.96 and 4 at 2.97 Å) [ScTe₆ octahedron, angles 86 to 92°]", "Te1": "2 Sc at 2.97 Å, 1 Dy at 3.06 Å and 3 K (1 at 3.41 and 2 at 3.47 Å)", "Te2": "2 Sc at 2.96 and 2.97 Å, 1 Dy at 3.07 Å and 3 K (1 at 3.43 and 2 at 3.49 Å)"}, "lowest_mixture_of_other_formulas": [{"formula": "KScTe2", "space_group": "R-3m", "share_of_atoms": 0.667, "formation_energy_eV_per_atom": -1.485, "structure_is_by_analogy": true}, {"formula": "KDyTe2", "space_group": "R-3m", "share_of_atoms": 0.333, "formation_energy_eV_per_atom": -1.656, "structure_is_by_analogy": true}], "energy_above_that_mixture_meV_per_atom": 5}, "structure": {"cell": {"a": 7.513, "b": 13.012, "c": 8.458, "beta": 107.25}, "sites": [["K", "2a", 0, 0, 0], ["K", "4g", 0, 0.337, 0], ["Dy", "2d", 0, 0.5, 0.5], ["Sc", "4h", 0, 0.1672, 0.5], ["Te", "4i", 0.2235, 0, 0.7031], ["Te", "8j", 0.2404, 0.328, 0.7046]], "relaxed_in": "r²SCAN+rVV10", "before_relaxation": {"source": "a calculated one from the Alexandria database", "space_group": "C2/m", "cell": {"a": 7.572, "b": 13.117, "c": 8.588, "beta": 107.12}, "sites": [["K", "2a", 0, 0, 0], ["K", "4g", 0, 0.3365, 0], ["Dy", "2d", 0, 0.5, 0.5], ["Sc", "4h", 0, 0.1671, 0.5], ["Te", "4i", 0.2222, 0, 0.7007], ["Te", "8j", 0.2397, 0.3277, 0.7017]]}}, "notes_on_the_results": {"notes": ["Through its 6 Te, Dy shares edges with 6 Sc. Through its 6 Te, Sc shares edges with 3 Dy and 3 Sc. That count leaves out K.", "No moments survive from a start with parallel spins.", "The band gap is indirect, from Γ to the zone-boundary point k = (0, 1, 0). The least direct gap lies at Γ. Here k is in the reciprocal axes of the conventional cell.", "In VASP's r²SCAN, the gap with spin–orbit coupling is 0.95 eV, against 1.24 eV without it. Its band edges weren't searched for again with spin–orbit coupling, so its gap with that may be too wide."], "on_the_method": {"known_error": "On compounds with a large volume per atom in our tests, it missed measured formation enthalpies by 0.06 eV per atom and volumes by 1.7% on average. Its competing phases and elements may have used any of our builds. Put on one zero, their energies agreed within 0.13 meV per atom in nine of ten, but about one magnetic run in fifty ended in another state."}}, "run_times": {"relaxation_and_ground_state": ["The learned potential PET-OMat, first guess at the structure, which DFT may not use (12 atoms): 7 s on 4 vCPUs (AMD EPYC).", "Our DFT code, r²SCAN+rVV10 single point (12 atoms, 3×3×3 k-mesh, spin-polarised): 34 s on 4 vCPUs (Intel Xeon).", "Our DFT code, r²SCAN+rVV10 single point (12 atoms, 100 k-points): 8 s on 16 vCPUs (Intel Xeon).", "Our DFT code, r²SCAN+rVV10 relaxation (12 atoms, 3×3×3 k-mesh, 5 steps): 7 s on 16 vCPUs (AMD EPYC).", "Our DFT code, r²SCAN+rVV10 single point with band energies, 2 runs (12 atoms, 3×3×3 k-mesh): 12 s (bands at 62 k-points) and 13 s (bands at 77 k-points) on 16 vCPUs (Intel Xeon).", "Our DFT code, r²SCAN+rVV10 single point with band energies (12 atoms, 3×3×3 k-mesh, bands at 17 k-points): 24 s on 4 vCPUs (Intel Xeon)."]}}